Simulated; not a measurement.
{"material": "amorphous SiO₂/largely crystalline HfO₂ with an oxide layer of 75% Sc and 25% Ga", "family": "dipole layers between amorphous silica and largely crystalline hafnia", "design": {"dopant": "Ga", "codopant": "Sc", "share": 75}, "added_cations_1e14_per_cm2": {"Ga": 1.81, "Sc": 5.44}, "method": "Learned potentials made this structure. NEP89 quenched the two films, and PET-MAD relaxed them, and then, with every mass set to 25 u, melted the middle of the stack at 5000 K, held it at 3200 K for 4.5 ps, cooled it to 1400 K in 9 ps and then to 100 K, and relaxed it. r²SCAN at 500 eV (PAW, Γ point, dipole correction) then relaxed it for up to 12 steps, towards 0.12 eV/Å. Atoms tagged 0 stayed where the potentials put them, and those tagged 2 moved as one body. The undoped stacks' and crystalline oxides' values were calculated beforehand in the DFT code, with the same PAW files. A threshold shift is the vacuum step of a blank, which is the same stack with a layer of HfO₂, less this stack's.", "check_against_measurements": "This method missed its check: for six elements, differences between mean shifts were 0.32 V off, where 0.25 was allowed and predicting no change gives 0.44. That supports a large change's direction, and not its size. The other quantities are unchecked. No measured shift was compared for Ga. Measured with Sc alone, in other stacks: −0.05 V for a whole film of its oxide, with fixed charge taken out (Adachi et al., ECS Transactions 11(4), 157, 2007).", "limits": "There is no silicon channel, gate metal or fixed charge, and the layer was put at the interface by hand. The potentials have no explicit long-range electrostatics. PET-MAD's energies favour large dipoles more than r²SCAN's do, so it probably exaggerates differences between layers. The slab's free faces can set its gap. The melt's height is fixed by an assumed volume for each oxide, which the added thickness mostly repeats.", "note": "This is one small glass. Its step scatters from glass to glass by 0.6 to 1.2 V, depending on the layer, so only the mean of many is a prediction. A state's shares are as the DFT code divides it among the atoms, and another division would give other shares.", "zero_of_the_shifts": "The blank only adds HfO₂ to HfO₂, which should shift nothing, yet its vacuum step lies 0.26 ± 0.05 V from that of the stack with no layer, for an unknown cause. So the zero of these shifts is unsure by about that much, and those from the blank were mostly more negative than the measured ones. This layer's mean shift is negative from the blank and positive from the stack with no layer, so the calculation doesn't show which way it moves a threshold.", "threshold_shift_of_all_cells_V": {"mean": -0.206, "standard_error": 0.065, "cells": 125, "mean_from_the_stack_with_no_layer": 0.062}, "r2SCAN": {"vacuum_step_hafnia_less_silica_eV": -0.769, "slab_gap_eV": 4.045, "highest_filled_state_shares": {"Si": 0.0, "O": 0.94, "Hf": 0.04, "Ga": 0.01, "Sc": 0.01}, "lowest_empty_state_shares": {"Si": 0.0, "O": 0.3, "Hf": 0.28, "Ga": 0.01, "Sc": 0.42}, "threshold_shift_V": -0.627, "largest_force_left_eV_per_angstrom": 0.108, "dopants": {"Ga": {"effective_coordination_number": 4.38, "oxygen_bond_angstrom": 1.866, "share_of_its_oxygens_on_Si": 0.11, "share_of_its_oxygens_on_Hf": 0.89}, "Sc": {"effective_coordination_number": 4.77, "oxygen_bond_angstrom": 2.07, "share_of_its_oxygens_on_Si": 0.3, "share_of_its_oxygens_on_Hf": 0.74}}, "Si_O_Si_bridges": 43, "oxygens_on_one_Si": 10, "O_O_bonds": 0}, "structure_from_the_learned_potentials": {"cell_angstrom": [10.5, 10.5, 28.0], "elements": "Si O O Si O O O O O O O O O O Si O O O O Si O Si O Si O O O Si O O Si O Si Si O O O O O Si O O Si Si Si Si Si O O O O O O Si Si O O O Si Si Si Si O O O O O O Si Si O O O O Hf O O Hf Hf O O Hf O O O O O Hf Hf O O Hf Hf O O Hf O O O O O Hf O O O Hf Hf Hf O O Hf O O O Hf O O O O O O O O Hf O Hf Hf Hf Hf O O O O O O O O Hf Hf Hf Hf O O O Ga O Sc O Sc O O O O O Sc Sc Ga O Sc O O Sc O O", "tags": "10011111001101001000000010101101100110010001010000011001001111001111100122122122222111111222112121112121222112121222112211221121211122121222111111111111111111111111", "positions_angstrom": [[6.177, 5.376, 9.537], [6.033, 1.217, 6.056], [3.886, 8.082, 8.372], [3.903, 5.841, 11.799], [7.924, 2.316, 11.692], [8.847, 4.696, 11.42], [10.306, 0.476, 9.322], [4.92, 5.627, 10.516], [4.447, 2.524, 7.782], [1.002, 2.716, 5.019], [3.61, 2.507, 14.436], [5.614, 4.4, 14.589], [8.086, 0.843, 7.742], [1.471, 7.942, 9.513], [3.244, 1.565, 8.312], [6.092, 9.52, 7.588], [7.596, 6.308, 9.87], [9.304, 9.105, 7.79], [6.905, 5.936, 5.784], [1.547, 9.244, 5.623], [5.449, 5.414, 8.035], [9.769, 4.477, 8.252], [0.288, 3.91, 7.151], [2.596, 6.413, 5.746], [6.249, 0.361, 12.062], [10.462, 9.365, 5.344], [7.937, 10.119, 9.982], [6.982, 0.121, 6.758], [7.566, 7.071, 13.961], [2.411, 6.311, 11.29], [2.14, 1.703, 5.634], [0.317, 2.65, 11.57], [8.178, 8.466, 13.441], [4.805, 9.402, 8.559], [7.857, 9.764, 5.69], [9.214, 3.212, 9.219], [1.469, 8.585, 12.156], [8.753, 5.523, 7.561], [1.642, 5.239, 5.148], [4.507, 3.545, 13.598], [5.622, 3.816, 5.883], [9.032, 7.354, 5.727], [8.516, 5.862, 5.997], [6.64, 1.838, 12.631], [4.952, 2.414, 6.232], [0.9, 8.657, 13.691], [9.152, 8.893, 6.155], [4.192, 6.049, 5.726], [2.104, 0.169, 5.082], [2.278, 7.878, 5.041], [9.487, 4.816, 5.136], [2.683, 1.944, 9.737], [9.791, 8.628, 13.52], [5.515, 5.344, 6.399], [2.284, 7.912, 8.123], [5.44, 9.344, 10.087], [2.138, 6.531, 7.301], [2.01, 1.713, 7.27], [8.963, 10.386, 8.754], [1.265, 7.44, 11.033], [9.144, 6.03, 10.469], [8.177, 3.45, 10.558], [3.814, 0.082, 8.15], [1.738, 9.137, 7.226], [10.291, 5.477, 9.403], [0.755, 4.581, 14.57], [4.704, 6.782, 12.792], [5.435, 2.873, 12.416], [6.761, 9.709, 10.988], [0.465, 4.179, 5.561], [3.65, 2.209, 5.284], [7.472, 8.631, 11.968], [7.267, 10.191, 22.915], [2.019, 3.18, 22.932], [7.572, 1.679, 18.842], [2.02, 10.185, 22.92], [4.463, 6.677, 22.981], [2.634, 8.395, 18.984], [5.892, 3.18, 21.441], [9.707, 3.184, 22.978], [7.267, 3.188, 22.908], [0.647, 10.186, 21.448], [9.708, 6.688, 22.972], [3.627, 4.508, 17.868], [0.382, 2.086, 14.543], [8.554, 9.953, 18.37], [4.326, 8.473, 17.689], [7.783, 5.107, 18.648], [5.709, 6.714, 14.545], [2.019, 6.688, 22.931], [4.463, 3.175, 22.976], [0.649, 3.187, 21.457], [1.927, 5.074, 18.825], [8.629, 4.462, 16.867], [10.032, 4.935, 21.163], [7.19, 3.343, 15.766], [2.056, 8.433, 20.968], [0.726, 10.051, 19.253], [6.126, 10.299, 19.292], [9.746, 8.89, 16.362], [7.304, 8.435, 20.963], [10.172, 8.471, 18.227], [10.03, 8.436, 21.157], [0.819, 6.869, 19.288], [2.058, 4.938, 20.975], [8.562, 8.436, 22.545], [3.311, 1.428, 22.554], [4.758, 0.104, 17.784], [0.995, 4.989, 17.019], [7.305, 4.943, 20.959], [1.863, 1.351, 18.789], [4.462, 10.178, 22.979], [3.676, 1.857, 18.068], [9.708, 10.186, 22.971], [8.558, 1.435, 22.542], [7.302, 1.436, 20.957], [8.594, 3.283, 19.139], [6.179, 4.585, 17.372], [10.031, 1.439, 21.158], [4.776, 1.429, 21.157], [6.045, 3.0, 19.423], [6.146, 1.937, 17.162], [4.781, 4.932, 21.166], [3.311, 8.427, 22.554], [8.633, 7.079, 18.529], [4.776, 6.28, 17.623], [8.559, 4.935, 22.546], [8.432, 10.304, 16.254], [5.893, 10.181, 21.446], [1.166, 3.212, 19.33], [7.676, 9.711, 14.391], [6.154, 6.587, 19.23], [2.055, 1.44, 20.969], [4.779, 8.429, 21.163], [8.739, 3.531, 14.568], [7.269, 6.687, 22.924], [6.492, 9.892, 16.662], [0.65, 6.686, 21.454], [5.898, 6.682, 21.451], [3.314, 4.929, 22.559], [10.318, 3.36, 16.133], [4.833, 8.561, 14.594], [6.223, 7.004, 16.461], [3.528, 6.408, 15.864], [1.774, 5.794, 15.452], [3.38, 6.557, 19.146], [2.116, 1.302, 15.12], [6.798, 3.884, 9.831], [0.728, 2.069, 9.859], [1.668, 9.877, 14.465], [1.512, 7.427, 14.582], [3.559, 4.521, 12.708], [1.158, 1.839, 16.936], [3.846, 0.071, 15.919], [10.264, 3.466, 13.19], [7.03, 8.424, 18.707], [4.913, 3.214, 17.997], [3.275, 10.285, 19.146], [5.656, 10.284, 14.81], [10.138, 7.054, 11.235], [8.674, 1.784, 16.706], [3.039, 8.577, 15.69], [1.622, 8.406, 17.291], [6.731, 1.705, 14.27]]}, "structure_after_r2SCAN": {"cell_angstrom": [10.5, 10.5, 28.0], "elements": "Si O O Si O O O O O O O O O O Si O O O O Si O Si O Si O O O Si O O Si O Si Si O O O O O Si O O Si Si Si Si Si O O O O O O Si Si O O O Si Si Si Si O O O O O O Si Si O O O O Hf O O Hf Hf O O Hf O O O O O Hf Hf O O Hf Hf O O Hf O O O O O Hf O O O Hf Hf Hf O O Hf O O O Hf O O O O O O O O Hf O Hf Hf Hf Hf O O O O O O O O Hf Hf Hf Hf O O O Ga O Sc O Sc O O O O O Sc Sc Ga O Sc O O Sc O O", "tags": "10011111001101001000000010101101100110010001010000011001001111001111100122122122222111111222112121112121222112121222112211221121211122121222111111111111111111111111", "positions_angstrom": [[6.144, 5.393, 9.53], [6.033, 1.217, 6.056], [3.886, 8.082, 8.372], [3.792, 5.895, 11.689], [7.916, 2.33, 11.639], [8.782, 4.726, 11.376], [10.283, 0.482, 9.33], [4.867, 5.679, 10.463], [4.447, 2.524, 7.782], [1.002, 2.716, 5.019], [3.514, 2.541, 14.236], [5.432, 4.513, 14.442], [8.086, 0.843, 7.742], [1.4, 7.988, 9.456], [3.244, 1.565, 8.312], [6.092, 9.52, 7.588], [7.552, 6.332, 9.828], [9.304, 9.105, 7.79], [6.905, 5.936, 5.784], [1.547, 9.244, 5.623], [5.449, 5.414, 8.035], [9.769, 4.477, 8.252], [0.288, 3.91, 7.151], [2.596, 6.413, 5.746], [6.201, 0.419, 12.008], [10.462, 9.365, 5.344], [7.903, 10.13, 9.969], [6.982, 0.121, 6.758], [7.39, 7.123, 13.935], [2.295, 6.36, 11.204], [2.14, 1.703, 5.634], [0.26, 2.768, 11.454], [8.001, 8.505, 13.389], [4.805, 9.402, 8.559], [7.857, 9.764, 5.69], [9.169, 3.22, 9.172], [1.337, 8.687, 12.045], [8.753, 5.523, 7.561], [1.642, 5.239, 5.148], [4.413, 3.604, 13.438], [5.622, 3.816, 5.883], [9.032, 7.354, 5.727], [8.516, 5.862, 5.997], [6.618, 1.896, 12.566], [4.952, 2.414, 6.232], [0.708, 8.793, 13.553], [9.152, 8.893, 6.155], [4.192, 6.049, 5.726], [2.104, 0.169, 5.082], [2.278, 7.878, 5.041], [9.487, 4.816, 5.136], [2.694, 1.94, 9.74], [9.608, 8.7, 13.38], [5.515, 5.344, 6.399], [2.284, 7.912, 8.123], [5.384, 9.375, 10.084], [2.138, 6.531, 7.301], [2.01, 1.713, 7.27], [8.949, 10.382, 8.756], [1.164, 7.501, 10.969], [9.089, 6.053, 10.424], [8.154, 3.46, 10.506], [3.814, 0.082, 8.15], [1.738, 9.137, 7.226], [10.273, 5.47, 9.41], [0.683, 4.689, 14.384], [4.526, 6.856, 12.703], [5.415, 2.925, 12.321], [6.706, 9.74, 10.958], [0.465, 4.179, 5.561], [3.65, 2.209, 5.284], [7.328, 8.6, 11.898], [6.994, 10.491, 22.701], [1.746, 3.48, 22.719], [7.321, 1.954, 18.663], [1.746, 10.485, 22.706], [4.189, 6.977, 22.768], [2.374, 8.693, 18.785], [5.618, 3.48, 21.227], [9.433, 3.484, 22.765], [6.993, 3.487, 22.695], [0.373, 10.485, 21.235], [9.435, 6.987, 22.758], [3.398, 4.78, 17.748], [0.143, 2.213, 14.388], [8.288, 10.241, 18.132], [4.066, 8.732, 17.498], [7.55, 5.402, 18.45], [5.486, 6.864, 14.465], [1.745, 6.987, 22.717], [4.189, 3.475, 22.762], [0.375, 3.486, 21.244], [1.673, 5.369, 18.64], [8.441, 4.734, 16.698], [9.758, 5.235, 20.949], [7.049, 3.581, 15.631], [1.782, 8.733, 20.755], [0.472, 10.344, 19.028], [5.871, 10.582, 19.076], [9.515, 9.247, 16.125], [7.03, 8.734, 20.75], [9.92, 8.779, 17.982], [9.756, 8.736, 20.943], [0.555, 7.164, 19.07], [1.785, 5.237, 20.762], [8.288, 8.735, 22.332], [3.038, 1.728, 22.34], [4.514, 0.382, 17.563], [0.779, 5.243, 16.82], [7.032, 5.243, 20.746], [1.634, 1.637, 18.592], [4.188, 10.477, 22.765], [3.426, 2.132, 17.785], [9.435, 10.485, 22.758], [8.285, 1.735, 22.329], [7.028, 1.736, 20.743], [8.314, 3.576, 18.961], [5.96, 4.853, 17.182], [9.757, 1.738, 20.945], [4.502, 1.728, 20.944], [5.761, 3.26, 19.217], [5.925, 2.201, 16.963], [4.507, 5.231, 20.952], [3.037, 8.727, 22.341], [8.383, 7.39, 18.304], [4.538, 6.551, 17.505], [8.285, 5.235, 22.332], [8.163, 10.618, 16.024], [5.619, 10.481, 21.232], [0.911, 3.502, 19.112], [7.455, 9.782, 14.245], [5.916, 6.881, 19.052], [1.782, 1.74, 20.755], [4.505, 8.729, 20.95], [8.589, 3.774, 14.404], [6.995, 6.986, 22.711], [6.229, 10.158, 16.449], [0.376, 6.986, 21.24], [5.624, 6.981, 21.238], [3.04, 5.228, 22.345], [10.126, 3.586, 15.96], [4.632, 8.713, 14.413], [6.0, 7.295, 16.364], [3.376, 6.595, 15.686], [1.626, 5.955, 15.274], [3.115, 6.855, 18.978], [1.904, 1.463, 14.932], [6.76, 3.9, 9.82], [0.74, 2.07, 9.822], [1.449, 10.043, 14.29], [1.325, 7.582, 14.453], [3.465, 4.532, 12.514], [0.944, 2.09, 16.739], [3.61, 0.242, 15.705], [10.122, 3.605, 13.041], [6.768, 8.709, 18.447], [4.679, 3.479, 17.76], [3.033, 10.581, 18.933], [5.408, 10.444, 14.588], [10.046, 7.109, 11.169], [8.464, 2.082, 16.553], [2.832, 8.771, 15.528], [1.379, 8.674, 17.08], [6.719, 1.793, 14.199]]}, "run_times": ["melt and quench of 2 cells with the learned potential PET-MAD, 64 runs (164 atoms): 4,152 to 5,146 s each on 4 vCPUs (AMD EPYC).", "r²SCAN relaxation, 127 runs (164 atoms): 97 to 1,127 s each on 16 vCPUs (AMD EPYC, Intel Xeon).", "HSE06 single point, 4 runs (164 atoms): 407 to 981 s each on 16 vCPUs (AMD EPYC, Intel Xeon)."]}